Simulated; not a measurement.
{"formula": "Na6HgF12", "space_group": "R-3", "property": "Bader charges", "method": {"name": "r²SCAN, with Bader's analysis of the density", "program": "our DFT code", "known_error": "In our tests on over 100 crystals, our DFT code's and VASP's mean charges of an element differed by 0.01 e in the median, and by about 0.3 e at most, in perchlorates, where our DFT code's match a calculation with all the electrons."}, "notes": ["A Bader charge is not an oxidation state: in a salt it's usually smaller, and in an alloy it also counts how the atoms share the space.", "Our own script averages the atoms' charges, and gives any maximum of the density on a bond between two like atoms of a non-metal or metalloid to those atoms.", "Electrons between the atoms, as in an electride, count as an atom's unless the density has a maximum there.", "The values leave out spin–orbit coupling.", "The remaining notes are on the crystal's structure and ground state.", "Without a U, r²SCAN can turn an insulating oxide or halide with moments into a metal.", "r²SCAN can give a metal moments that are too large, or that the real one lacks, and can choose the wrong order."], "caution": "The crystal's structure or ground state is in some doubt; see the notes after the results.", "values": {"mean_charges_e": {"Na": 0.91, "Hg": 1.79, "F": -0.6}, "mean_basin_volumes_Å3": {"Na": 8.2, "Hg": 14.6, "F": 16.5}}, "structure": {"cell": {"a": 9.899, "c": 9.313}, "sites": [["Na", "18f", 0.0596, 0.2599, 0.6445], ["Hg", "3a", 0, 0, 0], ["F", "18f", 0.0523, 0.2023, 0.8889], ["F", "18f", 0.0583, 0.2383, 0.3959]], "relaxed_in": "r²SCAN", "starting_structure": "a calculated one from the Alexandria database"}, "ground_state": {"method": "r²SCAN", "program": "our DFT code", "energy_above_hull_meV_per_atom": 51, "magnetic_order": "ferromagnetic"}, "notes_on_the_results": {"notes": ["The remaining notes are on the crystal's structure and ground state.", "The Hg ions lie on a symmetry axis and, by a rough count from the net moment, may have their d level partly filled. Uniform strains that split it led to no clearly lower state, but no run started from a Jahn–Teller distortion that alternates from ion to ion. So r²SCAN could have missed a gap that needs such a distortion, or an order of the orbitals or charges.", "The ground state's Fermi level lies about 0.2 eV above a gap of about 0.7 eV, with 1 electron between them for every 19 atoms."]}, "run_times": {"this_property": ["Our DFT code, r²SCAN single point with Bader charges (19 atoms, 325 k-points, spin-polarised): 50 s on 16 vCPUs (Intel Xeon)."]}}